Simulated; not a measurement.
{"formula": "La2Mo2O9", "space_group": "P1", "property": "band gap under pressure", "method": {"name": "r²SCAN, from cells of slightly less and more volume with the shape and atoms relaxed, at 0 K", "program": "dft", "known_error": "In our tests of r²SCAN on nine mostly stiff crystals without moments, the gap's dE/d ln V was on average 1.0 eV from the measured one and its dE/dP 7 meV per GPa, though a soft crystal's error per GPa can be many times that."}, "notes": ["The remaining notes are on the crystal's structure and ground state.", "In a wide-gap oxide of Ti, V, Nb, Ta, Mo or W, the gap in r²SCAN is typically 0 to 15% below the measured edge of absorption, by our tests."], "caution": "Some of these results are doubtful; see the notes after them.", "values": {"gap_slope_with_pressure_meV_per_GPa": 5.4, "gap_slope_with_log_volume_eV": -0.44, "least_direct_gap_slope_with_log_volume_eV": -0.44, "hydrostatic_bulk_modulus_GPa": 82.5}, "structure": {"cell": {"a": 7.049, "b": 7.21, "c": 7.323, "alpha": 93.56, "beta": 90.48, "gamma": 88.6}, "sites": [["La", "1a", 0, 0, 0], ["La", "1a", 0.2243, 0.4189, 0.3032], ["La", "1a", 0.5139, 0.2349, 0.8321], ["La", "1a", 0.744, 0.7601, 0.5812], ["Mo", "1a", 0.0463, 0.4173, 0.7728], ["Mo", "1a", 0.1914, 0.9126, 0.4744], ["Mo", "1a", 0.5294, 0.7876, 0.0215], ["Mo", "1a", 0.7017, 0.2966, 0.3609], ["O", "1a", 0.0478, 0.0057, 0.6553], ["O", "1a", 0.1965, 0.3296, 0.9676], ["O", "1a", 0.212, 0.0704, 0.3015], ["O", "1a", 0.2578, 0.3506, 0.6272], ["O", "1a", 0.3657, 0.681, 0.1657], ["O", "1a", 0.3533, 0.9614, 0.9479], ["O", "1a", 0.4094, 0.8444, 0.5642], ["O", "1a", 0.5364, 0.256, 0.1753], ["O", "1a", 0.5798, 0.5974, 0.8576], ["O", "1a", 0.5673, 0.4993, 0.4459], ["O", "1a", 0.6667, 0.1195, 0.5116], ["O", "1a", 0.7178, 0.8383, 0.1839], ["O", "1a", 0.7033, 0.9432, 0.8522], ["O", "1a", 0.8563, 0.2843, 0.8597], ["O", "1a", 0.9132, 0.2711, 0.2247], ["O", "1a", 0.9069, 0.4335, 0.5476], ["O", "1a", 1.02, 0.6583, 0.8346], ["O", "1a", 1.0519, 0.7246, 0.3853]], "relaxed_in": "r²SCAN", "starting_structure": "a calculated one from the Materials Project"}, "ground_state": {"method": "r²SCAN", "program": "dft", "energy_above_hull_meV_per_atom": 18, "band_gap_eV": 3.11, "magnetic_order": "none"}, "notes_on_the_results": {"notes": ["With 2% less and more volume (steps of 0.02 in ln V), and the shape and atoms relaxed, the pressure changes by +1.77 and −1.53 GPa, which is a bulk modulus of 82.5 GPa. Each 1% of volume changes a by 0.16%, b by 0.40% and c by 0.45%, and the angles too.", "The r²SCAN gap changes by +11 meV when squeezed and by −6 meV when stretched, so dE/d ln V is −0.44 eV and dE/dP is 5.4 meV per GPa. The two sides differ, so that slope is rough.", "The gap stays direct, so the least direct gap has nearly the same slope.", "A slope of under 1 eV in the volume is within the method's error, so even its sign is unsure.", "The remaining notes are on the crystal's structure and ground state.", "The crystal's relaxation moved far from the starting structure.", "Another structure of this formula, one built by analogy in space group P-1, lies 18 meV per atom below the crystal."]}, "run_times": {"this_property": ["r²SCAN relaxation in a fixed cell, 9 runs (26 atoms, 108 k-points): from 65 s (3 steps) to 2.6 min (7 steps) on 16 vCPUs (AMD EPYC), summing to 19 min.", "r²SCAN single point with band energies, 3 runs (26 atoms, 36 k-points, bands at 44 k-points): 23 to 30 s each on 16 vCPUs (AMD EPYC), summing to 77 s.", "Together these used 5.5 vCPU-hours."]}}